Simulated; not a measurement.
{"formula": "Sc2Rh5InGe2", "space_group": "P4/mbm", "property": "optical response and colour of a metal", "method": {"name": "r²SCAN", "program": "dft", "known_error": "In our tests on 21 metals, its reflectance near 633 nm missed the measured one by 4 percentage points in the median, but by 19 to 28 in copper, TiN and AuAl₂, and in an earlier test by 38 in VN."}, "notes": ["The spectrum is that of independent particles, without local fields or spin–orbit coupling. The free electrons' damping isn't calculated, but taken as 0.1 eV. The transitions between bands are smeared by 0.1 eV, and their lifetimes, which would smooth peaks and dips, are left out.", "A reflectance is a flat surface's at normal incidence, and the colour is that of its mirror reflection in daylight. They and ε are means over polarisations. The film is free-standing and has that mean ε, and the sunlight is AM1.5G. The sphere is far smaller than the wavelength, and a value for a range is a mean over photon energy.", "The lowest plasmon is taken as the first energy at which ε₁ rises through zero with an ε₂ under 2, or under 5 if that zero is sharp. The strongest peak of energy loss can lie far higher. Over 8 eV ε₁ often grazes zero, so the plasmon can be many eV wide, and another zero could have counted. Its energy hasn't been tested against measurement."], "caution": "Some of these results are doubtful; see the notes after them.", "values": {"unscreened_plasma_energy_of_free_electrons_eV": 3.12, "least_unscreened_plasma_energy_over_polarisations_eV": 1.48, "polarisation_of_plasmon_and_onset": "along c", "lowest_plasmon_eV": 12.82, "interband_onset_eV": null, "reflectance_percent": {"450 nm": 46, "550 nm": 52, "633 nm": 57, "650 nm": 57}, "permittivity_at_633_nm": {"ε1": 3.2, "ε2": 20}, "interband_ε2": {"0.5 eV": 61, "0.75 eV": 46, "1 eV": 30, "1.25 eV": 28, "1.5 eV": 22, "2 eV": 20, "3 eV": 14, "5 eV": 6.9}, "colour_CIELAB": {"L*": 78, "a*": 2, "b*": 6, "C*": 7}, "sunlight_absorbed_by_an_opaque_piece_percent": 44, "daylight_through_a_10_nm_film_percent": 25, "width_of_hyperbolic_range_eV": 0.0, "absorption_of_a_small_sphere_in_water_um2_per_um3": {"400 to 700 nm": 15, "700 to 1350 nm": 4.2}, "mean_interband_ε2_from_800_to_2500_nm": 35}, "structure": {"cell": {"a": 9.507, "c": 3.566}, "sites": [["Sc", "4g", 0.1731, 0.6731, 0], ["Rh", "2c", 0, 0.5, 0.5], ["Rh", "8j", 0.0713, 0.2098, 0.5], ["In", "2a", 0, 0, 0], ["Ge", "4g", 0.3746, 0.8746, 0]], "relaxed_in": "r²SCAN", "starting_structure": "a calculated one from the Alexandria database"}, "ground_state": {"method": "r²SCAN", "program": "dft", "energy_above_hull_meV_per_atom": 61, "magnetic_order": "none"}, "notes_on_the_results": {"notes": ["The free electrons' plasma energy is 3.12 eV (1.5 across c and 5.0 along c). The plasmon is given for light polarised along c, where the crystal conducts best. That polarisation's ε₁ first rises through zero at 2.57 eV, but with an ε₂ of 11 that is too damped to count as a plasmon. The lowest zero that is sharp, or has little loss, is the plasmon at 12.82 eV.", "For light polarised along c, the ε₂ of the transitions between bands is already over 1 at 0.3 eV, the lowest energy that is looked at, so no onset is given. A clear window, in which it stays under 1 just above the plasmon, is looked for only where the plasmon lies under 5 eV.", "At 633 nm, by axis, ε is 9.6 + 25i across c and −9.6 + 11i along c. Depending on the polarisation, it reflects 53% across c and 66% along c, a contrast of 13 points.", "The absorption of a small sphere of it in water has no strong, clear peak between 0.5 and 5 eV, but rises to 68 μm² per μm³ by 5 eV. The sphere's plasmon needs ε₁ near −3.5 and a small ε₂.", "From 0.3 eV, the lowest energy that is looked at, to 2.56 eV, ε₁ is negative for one polarisation and positive for another, and that is the widest of several such stretches. But to count as hyperbolic it has to be larger in size than ε₂ in both, and no such range is 0.05 eV wide. Within that stretch it comes nearest at 1.76 eV, where ε is 12 + 20i across c and −16 + 14i along c.", "Its free electrons move almost only along one direction. Such a metal often opens a gap by a Peierls distortion, which needs a larger cell or less symmetry than the relaxation allows."]}, "run_times": {"this_property": ["r²SCAN single point with independent-particle optics (20 atoms, 192 k-points, 96-point k-mesh for the optics, 319 bands, k·p interpolation between the k-points): 16 min on 4 vCPUs (Intel Xeon)."]}}